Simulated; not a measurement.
{"formula": "Sb2Se3", "space_group": "Pnma", "property": "point defect", "of": {"defect": "Al on Sb's site", "site": ["Sb", "4c", 0.3552, 0.25, 0.9615]}, "method": {"name": "HSE06 supercell at one k-point, with the atoms relaxed from where r²SCAN+rVV10 left them after a search in PBEsol, and corrected for its size, with r²SCAN+rVV10's changes of energy in a larger supercell of 120 atoms", "program": "VASP 6.6.1, with our DFT code for the band gap and the permittivities, and pydefect 0.10.1 for the correction", "known_error": "This sort of defect wasn't checked systematically, but donors' levels deeper than 0.1 eV were 0.3 eV from measured ones on average, and anion vacancies' 0.5 eV; those tests had no larger supercell and no relaxation in the hybrid."}, "notes": ["Only the nearest neighbours are listed, so longer bonds may be left out. An element's sites are numbered in the order in which the structure lists them.", "The remaining notes are on the crystal's structure and ground state.", "Without spin–orbit coupling, a narrow gap in r²SCAN+rVV10 of a compound of Sb, Te, Hg or Tl can be too wide as well as too narrow."], "structure": {"cell": {"a": 12.011, "b": 3.989, "c": 11.603}, "sites": [["Sb", "4c", 0.0302, 0.25, 0.1709], ["Sb", "4c", 0.3552, 0.25, 0.9615], ["Se", "4c", 0.0531, 0.25, 0.6287], ["Se", "4c", 0.2104, 0.25, 0.306], ["Se", "4c", 0.3721, 0.25, 0.5542]], "relaxed_in": "r²SCAN+rVV10", "starting_structure": "a measured one from the Crystallography Open Database"}, "values": {"host_band_gap_eV": 1.45, "stable_charges": [0], "further_charges_may_be_stable": true, "transition_levels": []}, "ground_state": {"method": "r²SCAN+rVV10", "program": "our DFT code", "energy_above_hull_meV_per_atom": 0, "magnetic_order": "none"}, "notes_on_the_results": {"notes": ["Charges from 0 to −2 were calculated, in a supercell of 60 atoms whose images lie 11.6 Å apart. There, at one mean-value k-point, away from Γ, VASP relaxed 32 defect structures with PBEsol, and then, with r²SCAN+rVV10, the best at each charge that the defect held. A relaxation stops, often at its first step in the second functional, once it is predicted to gain under 4 meV more in the first or 8 meV in the second, and that gain is counted. One that runs out of steps may have up to 50 meV left. The size correction (after Kumagai and Oba) uses a static permittivity of 13 to 111 by axis. Each of two sites of Sb had its own search through the charges. The numbers here are for the site Sb2, on which the defect costs least in r²SCAN+rVV10, to within 0.05 eV, at a charge of 0.", "VASP then relaxed the perfect cell and one of the defect's structures in HSE06, on the same lattice but without dispersion forces. The perfect cell's atoms moved by up to 0.05 Å, which gained 0.25 eV, and the defect's structures were given the same moves beforehand. The valence-band top is the perfect cell's highest level, moved by r²SCAN's step from its k-point to the true top. The gap of 1.45 eV is HSE06's by our DFT code on r²SCAN's structure, plus the 0.04 eV by which relaxing widened it at the cell's k-point. These values leave out spin–orbit coupling, which narrows the ground state's gap by 0.08 eV.", "With r²SCAN+rVV10, VASP also relaxed the states that are stable or nearly so in a larger supercell, of 120 atoms whose images lie 16.7 Å apart, and corrected them likewise. That changed their energies by −0.05 eV at 0. HSE06 wasn't run in that cell, and its energies at those charges are given the same changes.", "The defect is neutral at every Fermi level, with no level found in the gap. No positive state was found to be stable in the gap. No negative state was found to be stable in the gap.", "Counting from the valence-band top, the study from r²SCAN+rVV10's energies, in HSE06's gap of 1.41 eV on r²SCAN's structure, has no level in the gap.", "At a charge of 0, it has 5 Se at 2.37 to 2.60 Å, where Sb had 5 Se at 2.56 to 2.97 Å, and lies 0.6 Å off the site.", "The defect's own relaxation in HSE06 gained 0.02 eV at 0.", "No run was made at a positive charge, since the search stops where PBEsol shows no level of the defect's own for more holes, so such a state isn't ruled out.", "The levels on the other site are only for information, and are from r²SCAN+rVV10's energies in the first supercell, counted from HSE06's valence-band top. On Sb1 it costs 0.21 eV more in mid-gap, and has (0/−2) at 1.12 eV."]}, "run_times": {"this_property": ["Our DFT code, r²SCAN single point (20 atoms, 20 k-points): 16 s on 4 vCPUs (AMD EPYC).", "Our DFT code, r²SCAN single point (20 atoms, 84 k-points): 13 s on 16 vCPUs (AMD EPYC).", "Our DFT code, r²SCAN single point with band energies, 3 runs (20 atoms, 20 k-points): from 10 s (bands at 41 k-points) to 18 s (bands at 59 k-points) on 16 vCPUs (AMD EPYC), summing to 44 s.", "Our DFT code, r²SCAN single point with band energies (20 atoms, 32 k-points, bands at 4 k-points): 24 s on 4 vCPUs (AMD EPYC).", "Our DFT code, HSE06 single point with band energies (20 atoms, 32 k-points, bands at 4 k-points): 4.3 min on 32 vCPUs (AMD EPYC).", "Our DFT code, r²SCAN DFPT Γ-point phonons, permittivity and Born charges with their ground state (20 atoms, 40 k-points, 240-point k-mesh for the density and further k-points of its own for the field's response): 8.1 min on 16 vCPUs (AMD EPYC).", "Our DFT code, r²SCAN DFPT Γ-point phonons with their ground state (20 atoms, 162 k-points): 3.9 min on 16 vCPUs (AMD EPYC).", "pydefect, finite-size charge corrections, 10 runs: 3 s each on 4 vCPUs (AMD EPYC), summing to 30 s.", "Its runs, timed or not, include those on the perfect crystal, and the semilocal search for the defect's structures."]}}